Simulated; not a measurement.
{"formula": "WSeS", "space_group": "P-3m1", "property": "lattice thermal conductivity", "of": {"temperature_K": 300}, "method": {"name": "the phonons' Boltzmann equation with three-phonon, four-phonon and isotope scattering, and wave-like tunnelling between branches, on forces from r²SCAN+rVV10", "program": "The DFT code, phono3py 4.13 and FourPhonon 1.3, with our own scripts for the force constants", "known_error": "In our test of r²SCAN+rVV10 near 300 K on 14 crystals of layers or chains, and none of molecules, it was typically a factor of 1.4 from the measured value, and mostly too high."}, "notes": ["Se and S are ordered here on sites with like surroundings, over which a real sample may mix them at random. The conductivity is the ordered model's. Scattering by disorder is left out, so the disordered alloy's may be several times lower, above all where it mixes unlike masses.", "The conductivity is a mean over directions, for the perfect lattice as it is at 0 K, whether or not that survives to this temperature.", "The force constants were fitted to the forces in 90 randomly displaced supercells, with Born charges found by perturbation theory with r²SCAN.", "Across weak bonds the value is the least sure: in three layered crystals, other random supercells moved it by 11 to 24%, and the ratio of the best direction to the worst by up to 37%.", "The strongest bonds set the cubic forces' share, which says little of a loosely held atom.", "The carriers' medians are weighted by the heat that each mode carries, and that of the free path needn't be the product of the other two. These medians follow whichever modes still carry the heat, so more scattering can raise them.", "The carriers' speed along a direction is only its part that way, and the figures that name no direction are of the mean.", "Branches are counted from the lowest at each wavevector.", "The phonons' mesh has 675 wavevectors, and a listed mode's share of the heat is that of all its equivalent wavevectors together. The modes nearest Γ also stand for the longer waves that the mesh misses, so their shares, and those of the lowest frequencies, depend on the mesh.", "The grains' walls are taken to scatter every phonon.", "Wavevectors q are in the reciprocal axes of the conventional cell.", "The values leave out spin–orbit coupling.", "The remaining notes are on the crystal's structure and ground state.", "With spin–orbit coupling a gap in r²SCAN+rVV10 is usually too narrow, so it needn't be nearer the real one than the gap without."], "caution": "Some of these results are doubtful; see the notes after them.", "values": {"conductivity_W_per_m_K": 73, "conductivity_by_axis_W_per_m_K": {"a": 110, "b": 110, "c": 1.1}, "isotopically_pure_conductivity_W_per_m_K": 91, "conductivity_in_100_nm_grains_W_per_m_K": 22, "lattice_thermal_diffusivity_mm2_per_s": 39, "isochoric_heat_capacity_MJ_per_m3_K": 1.9, "heat_carriers": {"median_free_path_nm": 290, "median_speed_km_per_s": 2.7, "median_lifetime_ps": 68, "percent_of_heat_capacity_that_carries_half_the_heat": 4.8}, "heat_carriers_along_the_best_direction": {"median_speed_km_per_s": 2.3, "median_lifetime_ps": 68, "percent_of_heat_capacity_that_carries_half_the_heat": 3.1}, "heat_carriers_along_the_worst_direction": {"median_speed_km_per_s": 1.3, "median_lifetime_ps": 180, "percent_of_heat_capacity_that_carries_half_the_heat": 0.04}, "frequency_below_which_heat_is_carried_cm-1": {"50%": 93, "90%": 133}, "percent_of_heat_by_frequency_cm-1": {"0 to 60": 23, "60 to 80": 17, "80 to 100": 17, "100 to 120": 21, "120 to 140": 15, "140 to 160": 5, "over 160": 2}, "percent_of_heat_by_branch": {"1": 6, "2": 5, "3": 7, "4": 6, "5": 6, "6": 6, "7 to 36": 64}, "modes_that_carry_the_most_heat": [{"branch": 8, "at": "q = (1/15, 0, 0)", "equivalent_wavevectors": 6, "frequency_cm-1": 40, "speed_km_per_s": 4.3, "lifetime_ps": 84, "percent_of_heat": 0.9}, {"branch": 11, "at": "q = (1/15, 2/15, 1/3)", "equivalent_wavevectors": 12, "frequency_cm-1": 106, "speed_km_per_s": 3.8, "lifetime_ps": 81, "percent_of_heat": 0.9}, {"branch": 11, "at": "q = (2/15, 1/15, 1/3)", "equivalent_wavevectors": 12, "frequency_cm-1": 106, "speed_km_per_s": 3.8, "lifetime_ps": 81, "percent_of_heat": 0.9}, {"branch": 11, "at": "q = (2/15, 1/15, 0)", "equivalent_wavevectors": 12, "frequency_cm-1": 106, "speed_km_per_s": 3.8, "lifetime_ps": 81, "percent_of_heat": 0.9}, {"branch": 12, "at": "q = (1/15, 2/15, 1/3)", "equivalent_wavevectors": 12, "frequency_cm-1": 106, "speed_km_per_s": 3.7, "lifetime_ps": 83, "percent_of_heat": 0.9}, {"branch": 9, "at": "q = (1/15, 1/15, 1/3)", "equivalent_wavevectors": 12, "frequency_cm-1": 66, "speed_km_per_s": 4.2, "lifetime_ps": 68, "percent_of_heat": 0.8}, {"branch": 12, "at": "q = (2/15, 1/15, 1/3)", "equivalent_wavevectors": 12, "frequency_cm-1": 106, "speed_km_per_s": 3.7, "lifetime_ps": 82, "percent_of_heat": 0.8}, {"branch": 12, "at": "q = (2/15, 1/15, 0)", "equivalent_wavevectors": 12, "frequency_cm-1": 106, "speed_km_per_s": 3.7, "lifetime_ps": 82, "percent_of_heat": 0.8}], "heat_capacity_weighted_anharmonic_linewidth_percent_of_frequency": 0.17, "cubic_forces_at_classical_thermal_displacements_percent_of_harmonic": 12, "four_phonon_percent_of_heat_carrying_phonons_scattering": 4, "tunnelling_percent_of_conductivity": 0}, "structure": {"cell": {"a": 3.232, "c": 25.659}, "sites": [["W", "2d", "1/3", "2/3", 0.1207], ["W", "2d", "1/3", "2/3", 0.6293], ["Se", "2d", "1/3", "2/3", 0.3048], ["Se", "2d", "1/3", "2/3", 0.4365], ["S", "2d", "1/3", "2/3", 0.8191], ["S", "2d", "1/3", "2/3", 0.9393]], "relaxed_in": "r²SCAN+rVV10", "starting_structure": "a calculated one from the Alexandria database"}, "ground_state": {"method": "r²SCAN+rVV10", "program": "dft", "energy_above_hull_meV_per_atom": 13, "magnetic_order": "none"}, "notes_on_the_results": {"notes": ["The conductivity would be 7% higher without four-phonon scattering, and 31% lower in the relaxation-time approximation.", "Our own correction for the longest sound waves, which phono3py's mesh samples poorly, gives 2% of the conductivity.", "In its harmonic spectrum, by frozen waves, a mode at Γ or on the zone's boundary is too soft, beside the calculation's noise, to be sure of its frequency or that it's real.", "The remaining notes are on the crystal's structure and ground state.", "At its size, the gap in r²SCAN+rVV10 is typically 20 to 40% too narrow, by our tests, and can be under half the real one."]}, "run_times": {"this_property": ["Drawing of randomly displaced supercells: 1 s on 4 vCPUs (Intel Xeon).", "r²SCAN+rVV10 single point, 94 runs: from 9 s (36 atoms, 10 k-points) to 35 s (60 atoms, 10 k-points) on 16 vCPUs, summing to 25 min.", "r²SCAN DFPT permittivity and Born charges with their ground state (12 atoms, 144 k-points, 144-point k-mesh for the density and further k-points of its own for the field's response): 28 s on 16 vCPUs (AMD EPYC).", "phono3py and FourPhonon, phonon Boltzmann transport with three-phonon scattering and randomly sampled four-phonon processes, after a fit of force constants to given forces (12 atoms, 675 three-phonon q-points): 4.0 min on 16 vCPUs (AMD EPYC).", "Together these used 7.8 vCPU-hours."]}}